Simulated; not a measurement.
{"material": "Ni₁₃In₉ with Co on 1 of 13 Ni sites and Pb on 1 of 9 In sites", "family": "alloyed compounds of solder joints and wire bonds", "design": {"compound": "Ni13In9", "pad_additive": "Co", "pad_percent": 10, "solder_additive": "Pb", "solder_percent": 10}, "formula": "Ni12CoIn8Pb", "started_from": "a structure of the plain compound from a list of calculated crystals, which a learned potential may have relaxed", "space_group_of_that_start": "C2/m", "method": "r²SCAN, at 0 K, with the cell and atoms relaxed and without spin–orbit coupling", "check_against_measurements": {"summary": "For plain compounds the change of volume passed its check against diffraction, where differences between two missed by 1.6 percentage points (root mean square, 106 crystals), or 2.1 for those of Fe and Co (19). So did an additive's effect on it in alloys without Fe or Co, missing by 0.8 in 10 series. The heat was compared with calorimetry on 52 crystals, and on 11 additions, whose effects it missed by 3.7 kJ for each mole of atoms, against a bar of 2.5, and the energy above rivals is unchecked.", "properties": {"change of volume": {"bar": "missed, with an error in an additive's effect of 1.01 percentage points in alloys with Fe or Co, the only ones that missed, against a bar of 1 and 1.7 for predicting no change", "least_change_taken_as_resolved": "2.2 percentage points"}, "heat of reaction": {"bar": "missed, with an error in a change of 11 kJ for each mole of atoms, against a bar of 8 and 27 for predicting no change", "least_change_taken_as_resolved": "11.1 kJ/mol of atoms"}}}, "warnings": "The compound is in the lowest of the ordered structures that were tried, which isn't always the one that is known, and it may form only when hot or under pressure. Most measured compounds of Cu, Ni, Fe and Co give out more heat than is calculated, so a positive heat needn't mean that one doesn't form. The rivals are the elements and a list of binary compounds, calculated in the same way, with no solid solutions or ternary compounds. Phonons aren't tested.", "volume_change_on_forming_from_the_solid_elements_percent": -14.49, "heat_of_formation_kJ_per_mole_of_atoms": -6.7, "energy_above_its_rivals_kJ_per_mole_of_atoms": 8.91, "rivals_lowest_mixture_by_shares_of_the_atoms": {"Ni": 0.182, "Co": 0.045, "Pb": 0.045, "NiIn": 0.727}, "largest_move_of_an_atom_on_relaxing_angstrom": 0.06, "largest_strain_of_the_cells_shape_percent": 0.4, "passes_the_test_of_stability": true, "test_of_stability": "On relaxing, no atom moves by over 0.6 Å and the cell's shape strains by at most 12%. The crystal also lies at most 5 kJ for each mole of atoms above its rivals, or, if the compound without additives already lies above its own rivals, at most 5 kJ more than that.", "volume_cubic_angstrom_per_atom": 14.699, "density_g_per_cm3": 9.7, "structure_before_relaxing": {"cell_angstrom": [[6.6868, 0.0, 0.0], [-1.4484, 6.5281, 0.0], [-2.6251, -3.2593, 7.3679]], "symbols": ["In", "In", "In", "In", "In", "In", "In", "Pb", "In", "Ni", "Ni", "Ni", "Ni", "Ni", "Co", "Ni", "Ni", "Ni", "Ni", "Ni", "Ni", "Ni"], "fractional_positions": [[0.02188, 0.75256, 0.1928], [0.55794, 0.82403, 0.38197], [0.95373, 0.71295, 0.66668], [0.44024, 0.17093, 0.1928], [0.04627, 0.28705, 0.33332], [0.5, 0.5, 0.0], [0.97812, 0.24744, 0.8072], [0.55976, 0.82907, 0.8072], [0.44206, 0.17597, 0.61803], [0.2183, 0.45364, 0.1564], [0.5, 0.5, 0.5], [0.22005, 0.45583, 0.67587], [0.70276, 0.93809, 0.1564], [0.77995, 0.54417, 0.32413], [0.23508, 0.73508, 0.5], [0.241, 0.73935, 0.98035], [0.29724, 0.06191, 0.8436], [0.759, 0.26065, 0.01965], [0.7817, 0.54636, 0.8436], [0.76492, 0.26492, 0.5], [0.0, 0.0, 0.0], [-0.0, -0.0, 0.5]]}, "structure_after_relaxing": {"cell_angstrom": [[6.6935, 0.0148, -0.0021], [-1.4354, 6.5453, -0.019], [-2.6373, -3.2972, 7.3882]], "symbols": ["In", "In", "In", "In", "In", "In", "In", "Pb", "In", "Ni", "Ni", "Ni", "Ni", "Ni", "Co", "Ni", "Ni", "Ni", "Ni", "Ni", "Ni", "Ni"], "fractional_positions": [[0.01653, 0.74525, 0.18655], [0.55829, 0.82505, 0.38031], [0.95538, 0.70741, 0.66674], [0.44325, 0.17193, 0.19231], [0.04251, 0.28601, 0.334], [0.49907, 0.49712, 0.00174], [0.98105, 0.25218, 0.80813], [0.56097, 0.8337, 0.81316], [0.4394, 0.17998, 0.61318], [0.21965, 0.44965, 0.15903], [0.49866, 0.50476, 0.49782], [0.22176, 0.45348, 0.6775], [0.70452, 0.93583, 0.16241], [0.77805, 0.5467, 0.32467], [0.2339, 0.73594, 0.49755], [0.24069, 0.73999, 0.98208], [0.29063, 0.06489, 0.84071], [0.7667, 0.26763, 0.02288], [0.77771, 0.54151, 0.83913], [0.76417, 0.26321, 0.50006], [0.00469, 0.00144, 0.00116], [0.00242, -0.00366, 0.49892]]}, "additives_sites": "One ordered arrangement, the lowest that the learned potential PET-MAD found on relaxing candidates. It also gave the starting volume.", "moments_from_a_parallel_start_bohr_magnetons": [-0.01, -0.01, -0.0, -0.0, -0.0, -0.0, -0.0, -0.01, -0.01, 0.06, 0.11, 0.01, 0.01, 0.01, 1.62, -0.02, 0.05, -0.01, 0.0, -0.04, -0.09, 0.13], "run_times": ["search of arrangements with the learned potential PET-MAD (22 atoms): 38 s on 16 vCPUs (AMD EPYC).", "r²SCAN relaxation of the cell (22 atoms): 3,959 s on 16 vCPUs (Intel Xeon).", "r²SCAN relaxation of the cell (22 atoms): 1,669 s on 60 vCPUs (Intel Xeon)."]}